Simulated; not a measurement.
{"formula": "Nd3S2Br5", "space_group": "Pnma", "property": "band gap", "method": {"name": "HSE06, without phonons or spin–orbit coupling", "program": "our DFT code", "known_error": "In our tests on six semiconductors with 4f electrons in the core, HSE06's gap was narrower than the measured one, mostly an edge of absorption, by 0.35 eV on average and by up to 0.6."}, "notes": ["HSE06's band edges were sought on its k-mesh, at points where the ground state's bands lie at or near their edges, and where its own levels pointed to a narrower gap. So a place that symmetry doesn't fix is usually taken from those bands, and is only rough.", "Real 4f levels can lie within the gap, and absorb light below it.", "Coordinates of k are in the reciprocal axes of the conventional cell.", "The remaining notes are on the crystal's structure and ground state.", "Nd is calculated as trivalent, with its 4f electrons held in the core, so their moment and levels are left out. Its PAW file is pslibrary's, regenerated with an added f projector that was set by agreement with VASP."], "structure": {"cell": {"a": 7.217, "b": 22.469, "c": 6.832}, "sites": [["Nd", "4c", 0.046, 0.25, 0.0556], ["Nd", "8d", 0.1202, 0.1028, 0.4457], ["S", "8d", 0.1667, 0.6741, 0.694], ["Br", "4c", 0.1685, 0.25, 0.6332], ["Br", "8d", 0.0191, 0.6192, 0.1482], ["Br", "8d", 0.182, 0.5197, 0.6641]], "relaxed_in": "r²SCAN+rVV10", "starting_structure": "a calculated one from the Materials Project"}, "values": {"band_gap_eV": 3.9, "gap_type": "indirect", "valence_top_at": "near k = (0, 0, 0.3)", "conduction_bottom_at": "near k = (0.25, 0, 0)", "least_direct_gap_eV": 3.93, "least_direct_gap_at": "near k = (0, 0, 0.43)"}, "ground_state": {"method": "r²SCAN+rVV10", "program": "our DFT code", "energy_above_hull_meV_per_atom": 0, "band_gap_eV": 3.29, "magnetic_order_without_4f_moments": "none"}, "run_times": {"this_property": ["Our DFT code, HSE06 single point with band energies (40 atoms, 9 k-points, bands at 11 k-points): 16 min on 32 vCPUs (AMD EPYC)."]}}